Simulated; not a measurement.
{"formula": "UO(P2O7)", "space_group": "C2/m", "property": "refractive index and optical absorption", "method": {"name": "r²SCAN+rVV10 by independent particles, moved to HSE06's gap, without excitons, local fields, phonons or spin–orbit coupling", "program": "dft", "known_error": "In our tests on 54 crystals with direct gaps over 1.2 eV, it missed the refractive index measured below the gap by 3% on average, while Abbe numbers were about a quarter too high, and absorption near the edge was often only half the measured."}, "notes": ["Local fields would lower the index and the absorption most for light polarised perpendicular to its layers. In our tests on four layered semiconductors, that index less the one within the layers was 0.2 to 0.6 too high, so a large birefringence may be half the real one, and a small one many times too small or of the wrong sign. With an empty 5f shell, the real absorption can begin far under HSE06's gap. UO₃'s begins about 1 eV under it (Wei et al., Chem. Sci. 16, 6744, 2025), and uranyl salts absorb from 2.5 eV (Skrodzki et al., Sci. Rep. 8, 11629, 2018), though our HSE06 gives UO₂F₂ a gap of 5.0 eV. If p, d or f levels of uranium form a band edge, spin–orbit coupling mixes them, which can brighten a weak or forbidden transition, though not one that parity forbids, and can shrink the spread between polarisations. r²SCAN+rVV10 misplaces the f levels of uranium, so the transitions from or to them are unreliable.", "The onsets share the error of HSE06's gap. In our three tests on gaps that end in an empty f level, HSE06 without spin–orbit coupling lay 0 to 1.1 eV above the measured optical gap.", "Coordinates of k are in the reciprocal axes of the conventional cell.", "The remaining notes are on the crystal's structure and ground state.", "Where empty 5f levels set the gap, that in r²SCAN+rVV10 can be far narrower than a hybrid functional's, and we haven't tested it against measurement.", "With spin–orbit coupling a gap in r²SCAN+rVV10 is usually too narrow, so it needn't be nearer the real one than the gap without."], "caution": "Some of these results are doubtful; see the notes after them.", "structure": {"cell": {"a": 15.007, "b": 5.751, "c": 7.148, "beta": 102.56}, "sites": [["U", "4i", 0.1059, 0, 0.2846], ["P", "4i", 0.3386, 0, 0.9662], ["P", "4i", 0.3533, 0, 0.3912], ["O", "4i", -0.0154, 0, 0.23], ["O", "4i", 0.247, 0, 0.3573], ["O", "4i", 0.2385, 0, 0.9147], ["O", "4i", 0.3811, 0, 0.1944], ["O", "8j", 0.1131, 0.2874, 0.0995], ["O", "8j", 0.1101, 0.2805, 0.504]], "relaxed_in": "r²SCAN+rVV10", "starting_structure": "a guess, made by putting other elements into another crystal's structure, and relaxing or resizing it with learned potentials"}, "values": {"refractive_index_at_long_wavelengths": 1.84, "electronic_permittivity": 3.4, "refractive_index_at_589_nm": 1.91, "refractive_index_at_589_nm_by_polarisation": {"nearly perpendicular to the ab plane": 1.82, "at 3° from a": 1.92, "along b": 1.97}, "birefringence_at_long_wavelengths": 0.118, "birefringence_at_589_nm": 0.153, "abbe_number": 15, "onset_of_direct_absorption_at_1_per_μm_eV": 3.08, "onset_above_band_gap_eV": 0.04, "onset_of_direct_absorption_at_10_per_μm_eV": 3.36, "direct_absorption_at_589_nm_per_μm": 0, "efficiency_of_an_ideal_solar_cell_0.5_μm_thick_by_direct_absorption_percent": 2.8}, "ground_state": {"method": "r²SCAN+rVV10", "program": "dft", "energy_above_hull_meV_per_atom": 9, "magnetic_order": "none"}, "notes_on_the_results": {"notes": ["Every transition is moved up by 1.46 eV, which makes the least direct gap 3.04 eV, as in HSE06. That is also its band gap.", "The transition across r²SCAN+rVV10's least direct gap, at the zone-boundary point k = (1, 0, 0), is forbidden or nearly so: its Kane energy 2|p|²/m is under 0.01 eV. No transition at that point up to 3.0 eV higher has a mean Kane energy of 1 eV.", "Some polarisation reaches 1 per μm at 3.05 eV, but from 3.13 to 3.30 eV none does, and only at 3.38 eV do they all. The first polarisation lies along b and the last at 49° from c, 90° apart. In between, the strongest absorption falls back to 0.37 per μm, at 3.22 eV.", "Up to 10 eV, the mean ε₂, smoothed by 0.1 eV, has 5 peaks, of which the lowest in energy and the most prominent are 1.4 at 3.5 eV, 2.1 at 4.6 eV, 2.1 at 5.7 eV and 1.8 at 7.4 eV.", "Sunlight (AM1.5G) offers 1.6 mA/cm² above the band gap of 3.04 eV, of which a film 500 nm thick on a mirror, with no reflection at its front, absorbs 1.1. With only the radiative loss of a perfect absorber with that gap, a film's efficiency would be 2.8%.", "Spin–orbit coupling, which is left out, narrows the least direct gap by 0.15 eV, and may move the onsets by as much.", "A weaker band lies below the main absorption, and the onset at 1 per μm may be either's."]}, "run_times": {"this_property": ["HSE06 single point with band energies (22 atoms, 36 k-points, bands at 3 k-points): 1.8 min on 16 vCPUs (Intel Xeon).", "r²SCAN+rVV10 single point with independent-particle optics (22 atoms, 60 k-points, 30-point k-mesh for the optics, 162 bands, k·p interpolation between the k-points): 19 s on 16 vCPUs (AMD EPYC).", "r²SCAN+rVV10 single point with independent-particle optics (22 atoms, 60 k-points, 1 k-point for the optics, 56 empty bands): 31 s on 16 vCPUs (Intel Xeon).", "Together these used 42 vCPU-minutes."]}}